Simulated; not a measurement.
{"formula": "SrLa5In4", "space_group": "P4/mmm", "property": "plasma frequency and Fermi velocity", "method": {"name": "r²SCAN", "program": "The DFT code and BoltzTraP2 26.3.1", "known_error": "In our tests on 28 metals, its plasma frequencies missed the measured ones by 13% in the median and were mostly too high, most of all in the magnets Fe and FeSn, at 1.7 and 2.6 times the measured."}, "notes": ["BoltzTraP2 interpolated the bands from 180 irreducible k-points. The sums over the Fermi surface are at 300 K, without spin–orbit coupling. The plasma frequency is Drude's, unscreened. All electrons are taken to have one mean free path λ, which isn't calculated. Correlations that make electrons heavier are left out.", "These are the figures of the magnetic order that is given, and can change much with that order.", "The remaining notes are on the crystal's structure and ground state.", "r²SCAN can give a metal moments that are too large, or that the real one lacks, and can choose the wrong order."], "caution": "The crystal's structure or ground state is in some doubt; see the notes after the results.", "values": {"plasma_frequency_eV": 1.95, "rms_fermi_velocity_1e5_m_per_s": 3.41, "resistivity_times_mean_free_path_1e-16_ohm_m2": 54.2, "lowest_plasma_frequency_eV": 0.93, "highest_plasma_frequency_eV": 2.3, "resistivity_times_mean_free_path_along_best_axis_1e-16_ohm_m2": 40.3, "resistivity_times_mean_free_path_along_worst_axis_1e-16_ohm_m2": 174, "spin_polarisation_of_current_percent": -17}, "structure": {"cell": {"a": 3.932, "c": 22.467}, "sites": [["Sr", "1a", 0, 0, 0], ["La", "1d", 0.5, 0.5, 0.5], ["La", "2h", 0.5, 0.5, 0.1476], ["La", "2h", 0.5, 0.5, 0.3227], ["In", "2g", 0, 0, 0.2307], ["In", "2g", 0, 0, 0.4114]], "relaxed_in": "r²SCAN", "starting_structure": "a calculated one from the Alexandria database"}, "ground_state": {"method": "r²SCAN", "program": "dft", "energy_above_hull_meV_per_atom": 90, "magnetic_order": "ferromagnetic", "kind_of_order_is_decided_in_this_method": false}, "notes_on_the_results": {"notes": ["The plasma frequency is 2.30 eV in the ab plane and 0.93 along c, with a root mean square of 1.95.", "The resistivity times λ is 40.3 × 10⁻¹⁶ Ω m² in the ab plane and 174 along c, with a harmonic mean of 54.2.", "The mean plasma frequency is 1.26 eV for the majority spin and 1.50 eV for the minority spin, which add in squares. In these sums the two spins have 0.19 and 0.25 states per eV and atom, with root-mean-square velocities of 3.32 and 3.48 × 10⁵ m/s. With one relaxation time, the current's spin polarisation is 17%, in favour of the minority spin.", "The remaining notes are on the crystal's structure and ground state.", "The magnetic order is undecided, since the lowest states are too close to rank with confidence."]}, "run_times": {"this_property": ["r²SCAN single point with band energies, 5 runs (10 atoms, 512 k-points, spin-polarised): from 30 s (bands at 77 k-points) to 2.2 min (bands at 320 k-points) on 16 vCPUs, summing to 7.6 min.", "BoltzTraP2, band interpolation and Boltzmann transport, 3 runs (10 atoms): from 5 s (19 bands, 44 irreducible k-points) to 6 s (20 bands, 180 irreducible k-points) on 4 vCPUs (Intel Xeon), summing to 16 s.", "Together these used 2.0 vCPU-hours."]}}